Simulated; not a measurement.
{"formula": "Eu2(CN2)Cl2", "space_group": "C2/m", "property": "infrared spectrum", "method": {"name": "r²SCAN, from the harmonic vibrations at Γ and the Born charges, with those charges from Berry phases, and with the electronic permittivity in HSE06", "program": "dft", "known_error": "In our tests of r²SCAN on 200 measured infrared and Raman lines of 41 crystals, half of the frequencies were within 1.6% and nine in ten within 7%, soft ones worst, but no intensity was compared with a measurement; none of those tests was on a magnet."}, "notes": ["In our tests HSE06's electronic permittivity was 5% below the measured one in MnO, but 20 and 51% above it in two compounds of Eu.", "By symmetry, the optical modes are 6Ag + 3Bg, seen in Raman spectra alone; and 3Au + 6Bu, seen in infrared spectra alone.", "Only a few kinds of bond are examined in naming a mode's motion, so it may also stretch others.", "The lines are at their harmonic, transverse frequencies. Stability away from Γ wasn't calculated. Intensities are areas, averaged over directions and for a mole of the formula as it's written. A relative one has the largest as 100, and is null where symmetry forbids the line. Brackets give the direction of the field that is absorbed. Only the main shares of the kinetic energy are given.", "The remaining notes are on the crystal's structure and ground state.", "r²SCAN can make the volume of a compound of divalent Eu 5% too small.", "r²SCAN puts europium's filled 4f states too high, so the real gap may be much wider than r²SCAN's.", "r²SCAN can choose the wrong magnetic order, or give one to a crystal that really has none."], "structure": {"cell": {"a": 9.626, "b": 4.192, "c": 7.188, "beta": 98.31}, "sites": [["Eu", "4i", 0.3185, 0, 0.23], ["C", "2a", 0, 0, 0], ["N", "4i", 0.1158, 0, 0.9466], ["Cl", "4i", 0.3714, 0, 0.6501]], "relaxed_in": "r²SCAN", "starting_structure": "a measured one from the Crystallography Open Database"}, "values": {"infrared_active_lines": 9, "strongest_line_cm-1": 2024, "its_intensity_km_per_mol": 4037, "total_intensity_km_per_mol": 5158, "highest_polar_longitudinal_frequency_cm-1": 2112, "lines": [{"frequency_cm-1": 72, "symmetry": "Bg", "relative_intensity": null, "raman_active": true, "kinetic_energy": "Eu 89%"}, {"frequency_cm-1": 73, "symmetry": "Ag", "relative_intensity": null, "raman_active": true, "kinetic_energy": "Eu 93%"}, {"frequency_cm-1": 122, "symmetry": "Ag", "relative_intensity": null, "raman_active": true, "kinetic_energy": "Eu 100%"}, {"frequency_cm-1": 128, "symmetry": "Au (∥ b)", "relative_intensity": 3, "raman_active": false, "kinetic_energy": "Cl 81%, Eu 19%"}, {"frequency_cm-1": 138, "symmetry": "Bg", "relative_intensity": null, "raman_active": true, "kinetic_energy": "Cl 91%"}, {"frequency_cm-1": 144, "symmetry": "Bu (⊥ b)", "relative_intensity": 5, "raman_active": false, "kinetic_energy": "Cl 74%, Eu 23%"}, {"frequency_cm-1": 164, "symmetry": "Bu (⊥ b)", "relative_intensity": 6, "raman_active": false, "kinetic_energy": "Cl 78%, Eu 21%"}, {"frequency_cm-1": 174, "symmetry": "Ag", "relative_intensity": null, "raman_active": true, "kinetic_energy": "Cl 100%"}, {"frequency_cm-1": 194, "symmetry": "Ag", "relative_intensity": null, "raman_active": true, "kinetic_energy": "Cl 94%"}, {"frequency_cm-1": 211, "symmetry": "Bu (⊥ b)", "relative_intensity": 4, "raman_active": false, "kinetic_energy": "N 64%, C 26%", "motion": "shifts CN₂ groups"}, {"frequency_cm-1": 232, "symmetry": "Au (∥ b)", "relative_intensity": 5, "raman_active": false, "kinetic_energy": "N 59%, C 31%", "motion": "shifts CN₂ groups"}, {"frequency_cm-1": 254, "symmetry": "Bu (⊥ b)", "relative_intensity": 2, "raman_active": false, "kinetic_energy": "N 58%, C 29%", "motion": "shifts CN₂ groups"}, {"frequency_cm-1": 271, "symmetry": "Ag", "relative_intensity": null, "raman_active": true, "kinetic_energy": "N 99%", "motion": "turns CN₂ groups"}, {"frequency_cm-1": 286, "symmetry": "Bg", "relative_intensity": null, "raman_active": true, "kinetic_energy": "N 97%", "motion": "turns CN₂ groups"}, {"frequency_cm-1": 652, "symmetry": "Bu (⊥ b)", "relative_intensity": 2, "raman_active": false, "kinetic_energy": "C 66%, N 34%", "motion": "bends CN₂ groups"}, {"frequency_cm-1": 655, "symmetry": "Au (∥ b)", "relative_intensity": 2, "raman_active": false, "kinetic_energy": "C 66%, N 34%", "motion": "bends CN₂ groups"}, {"frequency_cm-1": 1285, "symmetry": "Ag", "relative_intensity": null, "raman_active": true, "kinetic_energy": "N 100%", "motion": "stretches C–N symmetrically"}, {"frequency_cm-1": 2024, "symmetry": "Bu (⊥ b)", "relative_intensity": 100, "raman_active": false, "kinetic_energy": "C 72%, N 28%", "motion": "stretches C–N antisymmetrically"}]}, "ground_state": {"method": "r²SCAN", "program": "dft", "energy_above_hull_meV_per_atom": 0, "magnetic_order": "ferromagnetic"}, "notes_on_the_results": {"notes": ["The Born charges, as means over directions and each element's atoms, are 2.50 for Eu, 1.69 for C, −2.10 for N and −1.24 for Cl. A line's dipole needn't follow from the mean Born charges, since their principal values run from −0.15 to 5.19 for C and from −3.83 to −1.16 for N."]}, "run_times": {"this_property": ["r²SCAN finite-difference Γ-point phonons with their ground state (7 atoms, 180 k-points, spin-polarised): 1.8 min on 16 vCPUs (AMD EPYC).", "r²SCAN single point with Berry-phase polarisation, 15 runs (7 atoms, 486 k-points, spin-polarised): 12 to 34 s each on 16 vCPUs, summing to 5.8 min.", "HSE06 single point (7 atoms, 60 k-points, spin-polarised): 21 s on 16 vCPUs (AMD EPYC).", "HSE06 DFPT permittivity and Born charges with their ground state (7 atoms, 60 k-points, further k-points of its own for the field's response, spin-polarised): 1.8 min on 32 vCPUs (AMD EPYC).", "Together these used 3.1 vCPU-hours."]}}